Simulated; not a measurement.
{"formula": "MgBe2H6", "space_group": "Ibam", "property": "relaxed structure and formation energy", "method": {"name": "r²SCAN", "program": "dft", "known_error": "On compounds other than oxides and halides in our tests, it missed measured formation enthalpies by 0.06 eV per atom and volumes by 1.6% on average. Its competing phases and elements may have used any of our builds. Put on one zero, their energies agreed within 0.13 meV per atom in nine of ten, but about one magnetic run in fifty ended in another state."}, "notes": ["A learned potential took the relaxation's first steps, and DFT finished it. No distortion of lower symmetry was looked for, except any that an order of spins or orbitals brings, so the crystal may be unstable against one.", "The hull is built from a list of measured and predicted phases of these elements, in the same method. Most of those were relaxed by a learned potential and then loosely by DFT, which in a few left the potential's cell as it was.", "The formation energy leaves out zero-point energy, which matters with so much hydrogen.", "A label such as H1 counts that element's sites, in the structure's order.", "The formation energy is relative to hcp Mg, hcp Be and H₂ molecules.", "Our list of phases has no other structure of this formula, so none was compared.", "The gap in r²SCAN is typically 20 to 30% too narrow, by our tests."], "structure": {"cell": {"a": 4.102, "b": 9.726, "c": 8.658}, "sites": [["Mg", "4a", 0, 0, 0.25], ["Be", "8j", 0.1837, 0.1766, 0], ["H", "8j", 0.1689, 0.8109, 0], ["H", "16k", 0.2267, 0.3959, 0.3652]], "relaxed_in": "r²SCAN", "before_relaxation": {"source": "a calculated one from the Alexandria database", "space_group": "Ibam", "cell": {"a": 4.04, "b": 9.679, "c": 8.619}, "sites": [["Mg", "4a", 0, 0, 0.25], ["Be", "8j", 0.1851, 0.1771, 0], ["H", "8j", 0.1744, 0.8142, 0], ["H", "16k", 0.2182, 0.3951, 0.3648]]}}, "values": {"formation_energy_eV_per_atom": -0.127, "energy_above_hull_meV_per_atom": 22, "cohesive_energy_eV_per_atom": 2.72, "band_gap_eV": 5.57, "gap_is_direct": true, "least_direct_gap_eV": 5.57, "density_g_per_cm3": 0.93, "volume_Å3_per_atom": 9.6, "magnetic_order": "none", "dimensions_of_bonding": 3, "is_polar": false, "nearest_neighbours_Å": {"Be–H": 1.41, "Mg–H": 1.81}, "neighbours": {"Mg": "4 H at 1.81 Å [MgH₄ tetrahedron, angles 103 to 113°]", "Be": "4 H (2 at 1.41, 1 at 1.44 and 1 at 1.45 Å) [BeH₄ tetrahedron]", "H1": "2 Be at 1.44 and 1.45 Å (120° apart)", "H2": "1 Be at 1.41 Å and 1 Mg at 1.81 Å"}, "shortest_distances_of_other_pairs_Å": {"Be–Be": 2.5, "Mg–Be": 2.86}, "lowest_mixture_of_other_formulas": [{"formula": "MgBeH4", "space_group": "Pnma", "share_of_atoms": 0.667, "formation_energy_eV_per_atom": -0.179, "structure_is_from": "our own calculations"}, {"formula": "BeH2", "space_group": "Ibam", "share_of_atoms": 0.333, "formation_energy_eV_per_atom": -0.09, "structure_is_from": "the Materials Project"}], "energy_above_that_mixture_meV_per_atom": 22}, "notes_on_the_results": {"notes": ["Through its 4 H, Mg shares corners with 4 Be. Through its 4 H, Be shares corners with 2 Mg and 2 Be (Be–H–Be 120°).", "The relaxed crystal is itself among the listed phases, one from Alexandria.", "No moments survive from a start with parallel spins.", "The band gap is direct, at Γ."]}, "run_times": {"relaxation_and_ground_state": ["The learned potential PET-MAD, first guess at the structure, which DFT may not use (18 atoms): 15 s on 4 vCPUs (Intel Xeon).", "r²SCAN single point, 2 runs (18 atoms): 10 s (288 k-points) and 12 s (72 k-points, spin-polarised) on 4 vCPUs (Intel Xeon).", "r²SCAN relaxation (18 atoms, 72 k-points, 6 steps): 23 s on 4 vCPUs (AMD EPYC 7R43).", "r²SCAN single point with band energies, 2 runs (18 atoms, 72 k-points): 3 s (bands at 12 k-points) and 12 s (bands at 73 k-points) on 4 vCPUs (Intel Xeon).", "Together these used 5.0 vCPU-minutes."]}}